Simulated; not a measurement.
{"formula": "GaAlF6", "space_group": "R-3", "property": "point defect", "of": {"defect": "F vacancy"}, "method": {"name": "r²SCAN supercell at one k-point, searched from several starting structures in PBEsol, corrected for its size, and set against HSE06's band edges", "program": "VASP 6.6.1, with our DFT code for the band edges and the permittivity, and pydefect 0.10.1 for the correction", "known_error": "Seven anion vacancies' levels were 0.6 eV from measured ones on average; formation energies were 0.5 eV off for Schottky and Frenkel pairs, nearly all in halides, and a like calculation of neutral oxygen vacancies was 0.8 eV off."}, "notes": ["Charges from +1 to −1 were calculated, in a supercell of 64 atoms whose images lie 9.8 Å apart. There, at one mean-value k-point, away from Γ, VASP relaxed seven defect structures with PBEsol, and then, with r²SCAN, the best at each charge that the defect held. A relaxation stops, often at its first step in the second functional, once it is predicted to gain under 4 meV more in the first or 8 meV in the second, and that gain is counted. One that runs out of steps may have up to 50 meV left. The size correction (after Kumagai and Oba) uses a static permittivity of 5.2 to 5.7 by axis.", "The remaining notes are on the crystal's structure and ground state.", "The gap of a halide in r²SCAN is typically 25 to 35% too narrow, by our tests."], "caution": "Some of these results are doubtful; see the notes after them.", "values": {"host_band_gap_eV": 8.92, "stable_charges": [1, 0, -1], "transition_levels": [{"charges": "+1/0", "above_valence_band_eV": 6.52, "below_conduction_band_eV": 2.41}, {"charges": "0/-1", "above_valence_band_eV": 6.52, "below_conduction_band_eV": 2.41}], "formation_energy_with_fermi_level_at_valence_band_top_eV": {"+1": -4.13, "0": 2.38, "-1": 8.9}, "formation_energy_with_fermi_level_in_mid_gap_eV": 0.33, "growth_for_these_energies": {"favours_the_defect": "most", "chemical_potentials_from_elements_at_0_K_eV": {"F": -3.87}, "in_equilibrium_with": ["elemental Ga", "solid GaF₃ from the Materials Project"]}, "opposite_growth": {"chemical_potentials_from_elements_at_0_K_eV": {"F": -1.09}, "in_equilibrium_with": ["F₂ gas at 1000 K and 1 bar"], "adds_to_formation_energy_eV": 2.78}, "unpaired_electrons": {"+1": 0, "0": 1, "-1": 0}, "capture_of_a_carrier": {"charge_before": 0, "captures": "hole", "zero_phonon_line_eV": 6.52, "relaxation_energy_eV": 2.4, "mean_phonon_energy_meV": 51, "huang_rhys_factor": 46.6, "classical_barrier_to_nonradiative_capture_eV": 1.77, "emission_peak_if_radiative_eV": 4.12, "emission_width_at_300_K_eV": 0.95}}, "structure": {"cell": {"a": 4.903, "c": 12.792}, "sites": [["Ga", "3a", 0, 0, 0], ["Al", "3b", 0, 0, 0.5], ["F", "18f", 0.0082, 0.3986, 0.2481]], "relaxed_in": "r²SCAN", "starting_structure": "a calculated one from the Alexandria database"}, "ground_state": {"method": "r²SCAN", "program": "our DFT code", "energy_above_hull_meV_per_atom": 4, "magnetic_order": "none"}, "notes_on_the_results": {"notes": ["Aligned by the mean electrostatic potential, HSE06's valence-band top lies 1.15 eV below r²SCAN's, and its conduction-band bottom 0.36 eV above r²SCAN's, whose gap is 7.41 eV with the supercell's settings. Unless it is said below, a deep level stays put while those edges move, so its depth changes by that edge's shift.", "At a charge of +1, its nearest Al (at first 1.81 Å away) moves about 0.25 Å outwards, and its nearest Ga (at first 1.89 Å away) moves about 0.3 Å outwards. At a charge of 0, with one unpaired electron and 61% of the atoms' spin on one Ga, its nearest Al (at first 1.81 Å away) moves about 0.15 Å outwards, and its nearest Ga (at first 1.89 Å away) moves about 0.2 Å inwards. At a charge of −1, its nearest Al (at first 1.81 Å away) moves about 0.1 Å inwards, and its nearest Ga (at first 1.89 Å away) moves about 0.85 Å inwards.", "These energies put the crystal 4 meV per atom above its competing phases of other formulas, which is within the functional's error, so it is taken as level with them, which narrows the chemical potentials' range or fixes them.", "At a charge of 0 the defect can capture a hole from the valence-band top, which frees 6.52 eV. The atoms then move, by 4.7 amu^½ Å in mass-weighted distance, and give 2.40 eV to phonons, so the emission peaks at 4.12 eV. Of that relaxation, 0.66 eV is the correction for the cell's size, mostly for the ions' polarisation beyond it. The motion and its forces are only those within the cell. By the forces that set off that motion, the phonons' mean energy is 51 meV, and so the Huang–Rhys factor is 47. That makes the band 0.83 eV wide at half its height in the cold, and 0.95 eV at 300 K. The two states' parabolas cross 1.8 eV up, which is the classical barrier to capture without light. Any error in HSE06's gap passes into these energies. Stiff modes rule the phonons' mean energy, so the Huang–Rhys factor is a lower bound. The hole is taken from its band's edge, though by this method it first traps itself in this crystal, by 1.74 eV, which would lower the zero-phonon line by as much. In our tests in GaN, this method's emission peaks were 0.15 to 0.9 eV too low.", "F₂ is taken as no richer than at 1000 K and 1 bar, and all else is at 0 K. With the Fermi level less than 4.13 eV above the valence-band top, or less than 0.02 eV below the conduction-band bottom, its energy is below zero, so it would form until it had pushed the Fermi level back.", "The charge 0 is stable by only 0.01 eV, which is within this method's error, so it may not be stable at all. HSE06 often makes so wide a gap too narrow, by a few tenths of an eV or, in the widest, by over 2 eV, so levels may lie further from one edge or both than is given, and one just inside the true gap may be missed. The edges' error also passes into the formation energies of charged states, and of those with a shallow or localised carrier."]}, "run_times": {"this_property": ["Our DFT code, r²SCAN single point (8 atoms, 100 k-points): 5 s on 4 vCPUs (AMD EPYC).", "Our DFT code, HSE06 single point with band energies (8 atoms, 4×4×4 k-mesh, bands at 1 k-point): 15 s on 16 vCPUs (AMD EPYC).", "Our DFT code, r²SCAN single point with band energies (8 atoms, 6×6×6 k-mesh, bands at 4 k-points): 6 s on 4 vCPUs (AMD EPYC).", "Our DFT code, r²SCAN DFPT Γ-point phonons, permittivity and Born charges with their ground state (8 atoms, 100 k-points, further k-points of its own for the field's response): 11 s on 16 vCPUs (AMD EPYC).", "pydefect, finite-size charge corrections, 8 runs: 2 to 3 s each on 4 vCPUs (AMD EPYC), summing to 22 s.", "Its runs, timed or not, include those on the perfect crystal, and any on an element, but not those behind its hull of competing phases."]}}